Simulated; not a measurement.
{"formula": "GaV4Se8", "space_group": "C2", "property": "relaxed structure and ground state", "method": {"name": "B3LYP", "program": "dft", "in_general": "The crystal is relaxed with density functional theory in a plane-wave PAW code, using B3LYP, a hybrid functional that was fitted to molecules, with a fifth of exact exchange, with spin. DFT starts from a learned potential's guess (PET-MAD or PET-OMat) where that lies near the starting structure, and from the starting structure too where the guess goes far. A few collinear magnetic orders are tried wherever a moment survives, and the relaxation keeps the starting symmetry unless such an order lowers it. All this is at 0 K, for perfectly ordered crystals, without zero-point energy, spin–orbit coupling, a Hubbard U or long-range dispersion forces. Here r²SCAN relaxes each crystal first and searches its magnetic orders. B3LYP then relaxes it again on a coarser k-mesh, and its energy is corrected to the usual mesh by the change that r²SCAN shows between the two. In HSE06, where we tested it, that leaves an error of about 2 meV per atom in an insulator, and up to 20 in a metal. Where both functionals give a crystal no moments and a gap of over 0.15 eV, and r²SCAN shows that the coarser mesh displaces its structure, that is corrected in the same way."}, "structure": {"cell": {"a": 10.66, "b": 10.664, "c": 10.482, "beta": 90.1}, "sites": [["Ga", "4c", 0.2496, 0, 0.2518], ["V", "4c", 0.1319, 0.3784, 0.3636], ["V", "4c", 0.1346, 0.1109, 0.653], ["V", "4c", 0.135, 0.6129, 0.1425], ["V", "4c", 0.1345, 0.883, 0.8582], ["Se", "4c", 0.1135, 0.1305, 0.3877], ["Se", "4c", 0.1143, 0.6335, 0.8837], ["Se", "4c", 0.117, 0.361, 0.6175], ["Se", "4c", 0.1166, 0.8642, 0.1167], ["Se", "4c", 0.1257, 0.1218, 0.8781], ["Se", "4c", 0.1292, 0.8794, 0.6245], ["Se", "4c", 0.1306, 0.3785, 0.1266], ["Se", "4c", 0.1332, 0.6173, 0.3764]], "relaxed_in": "B3LYP", "starting_structure": "a measured one from the Crystallography Open Database", "before_relaxation": {"space_group": "F-43m", "cell": {"a": 10.135}, "sites": [["Ga", "4a", 0, 0, 0], ["V", "16e", 0.3966, 0.3966, 0.3966], ["Se", "16e", 0.1363, 0.1363, 0.1363], ["Se", "16e", 0.6322, 0.6322, 0.6322]]}}, "values": {"volume_Å3_per_atom": 22.91, "density_g_per_cm3": 5.05, "band_gap_eV": 1.17, "least_direct_gap_eV": 1.29, "magnetic_order": "ferromagnetic", "net_spin_moment_μB_per_formula_unit": 7.0, "largest_atomic_spin_moment_μB": 1.82}, "measured": ["The calculation began from the structure of COD 1526225 (Haeuseler et al., International Journal of Inorganic Materials 3, 409, 2001)."], "notes_on_the_results": {"notes": ["Relaxed GaV₄Se₈: space group C2, 26 atoms in the primitive cell, 22.91 Å³ per atom, 5.05 g/cm³", "The crystal began in space group F-43m with 13 atoms in the primitive cell, and lost some of that symmetry.", "Neighbours: Ga has 4 Se (3 at 2.47 and 1 at 2.48 Å) [GaSe₄ tetrahedron]. V1 has 6 Se at 2.48 to 2.67 Å [VSe₆ octahedron, angles 80 to 95°]. V2 has 6 Se at 2.36 to 2.80 Å and 2 V at 3.25 and 3.26 Å [VSe₆ octahedron, uneven bonds, angles 76 to 100°]. V3 and V4 have 6 Se at 2.45 to 2.73 Å and 1 V at 3.25 to 3.26 Å [VSe₆ octahedron, uneven bonds, angles 79 to 96°]. Se1, Se2, Se3 and Se4 have 1 Ga at 2.47 to 2.48 Å and 3 V at 2.66 to 2.80 Å. Se5, Se6, Se7 and Se8 have 3 V at 2.36 to 2.56 Å.", "Formation energy: −1.002 eV per atom, from α-Ga (space group Cmce), bcc V (space group Im-3m) and trigonal Se (space group P3_121).", "Magnetism: ferromagnetic, with a net moment of 7.00 μB per formula unit (μ₀M = 0.274 T). The moments within atomic spheres, whose radii are about 0.4 of each atom's shortest bond and so grow with it, are V3 1.72, V2 1.61, V4 1.71, V1 1.82, Se4 −0.05, Se3 −0.06, Se2 −0.06, Se1 −0.07, Se6 −0.13, Se7 −0.11, Se8 −0.13, Se5 −0.14 μB. r²SCAN's lowest order has no gap, so the orders were also searched in r²SCAN with a U, and its best with opposed spins was then relaxed in B3LYP too. In B3LYP that lies 3.5 meV per V above parallel spins. In r²SCAN itself, the best order with opposed spins lies 11.3 meV per V above parallel spins. The parallel state has little or no gap there.", "r²SCAN had relaxed the crystal to 20.42 Å³ per atom.", "Band gap (B3LYP): 1.17 eV, from the top of the valence bands at Γ in the majority spin to the bottom of the conduction bands at Γ in the other. The least direct gap within one spin is 1.29 eV, at Γ. On this structure r²SCAN's gap is 0.11 eV, from the zone-boundary point k = (0, 1, 0) to Γ, and its least direct gap within one spin is 0.19 eV. Here k is in the reciprocal axes of the conventional cell."]}, "run_times": {"this_calculation": ["r²SCAN single point, 8 runs: from 13 s (13 atoms, 5×5×5 k-mesh, light settings) to 40 s (13 atoms, 7×7×7 k-mesh, spin-polarised) on 4 vCPUs, summing to 3.5 min.", "r²SCAN single point, 12 runs (spin-polarised): from 15 s (13 atoms, 432 k-points) to 3.9 min (26 atoms, 150 k-points) on 16 vCPUs, summing to 14 min.", "r²SCAN relaxation, 3 runs (spin-polarised): from 16 s (13 atoms, 6×6×6 k-mesh, 6 steps) to 95 s (26 atoms, 72 k-points, 10 steps) on 16 vCPUs (AMD EPYC), summing to 2.5 min.", "r²SCAN single point (13 atoms, 5×5×5 k-mesh, spin-polarised, light settings): 49 s on 4 vCPUs (AMD EPYC).", "r²SCAN+U single point, 3 runs (13 atoms, 4×4×4 k-mesh): from 7 s (light settings) to 2.2 min (spin-polarised) on 4 vCPUs (AMD EPYC), summing to 2.8 min.", "r²SCAN+U search for the lowest filling of the orbitals, 2 runs (spin-polarised, light settings): 27 s (26 atoms, 4 k-points) and 88 s (13 atoms, 2×2×2 k-mesh) on 4 vCPUs (AMD EPYC).", "r²SCAN+U single point, 12 runs (spin-polarised): from 21 s (13 atoms, 4×4×4 k-mesh, light settings) to 55 s (13 atoms, 4×4×4 k-mesh) on 4 vCPUs (AMD EPYC), summing to 7.7 min.", "r²SCAN+U single point, 2 runs (26 atoms, spin-polarised): 50 s (108 k-points) and 2.6 min (32 k-points, light settings) on 16 vCPUs (AMD EPYC).", "B3LYP single point, 2 runs (spin-polarised): 88 s (13 atoms, 32 k-points) and 3.8 min (26 atoms, 16 k-points) on 16 vCPUs (AMD EPYC).", "B3LYP single point, 3 runs (26 atoms, 16 k-points, spin-polarised): 87 s to 4.8 min each on 32 vCPUs, summing to 7.7 min.", "PBEsol+U single point, 11 runs (spin-polarised): from 7 s (13 atoms, 2×2×2 k-mesh) to 7.8 min (26 atoms, 4 k-points) on 4 vCPUs (AMD EPYC), summing to 16 min.", "PBEsol+U single point (26 atoms, 4 k-points, spin-polarised): 2.4 min on 16 vCPUs (Intel Xeon).", "PBEsol+U search for the lowest filling of the orbitals, 4 runs (spin-polarised, light settings): from 70 s (13 atoms, 2×2×2 k-mesh) to 20 min (26 atoms, 4 k-points) on 4 vCPUs (AMD EPYC), summing to 44 min.", "PBEsol+U single point, 15 runs (spin-polarised): from 6 s (13 atoms, 2×2×2 k-mesh) to 30 s (26 atoms, 4 k-points) on 4 vCPUs (AMD EPYC), summing to 4.9 min.", "B3LYP single point (13 atoms, 32 k-points, spin-polarised): 2.1 min on 16 vCPUs (AMD EPYC).", "B3LYP single point, 3 runs (26 atoms, 16 k-points, spin-polarised): 9.5 to 26 min each on 32 vCPUs (AMD EPYC), summing to 56 min.", "PBEsol+U single point, with its SCF unconverged (26 atoms, 4 k-points, spin-polarised): 2.0 min on 4 vCPUs (AMD EPYC).", "B3LYP relaxation, 2 runs (26 atoms, 16 k-points, spin-polarised): 34 min (7 steps) and 6.9 h (20 steps) on 32 vCPUs (AMD EPYC).", "B3LYP relaxation (13 atoms, 32 k-points, spin-polarised, 6 steps): 2.8 min on 16 vCPUs (AMD EPYC).", "B3LYP relaxation (26 atoms, 16 k-points, spin-polarised, 7 steps): 16 min on 32 vCPUs (AMD EPYC).", "r²SCAN single point with band energies, 2 runs (26 atoms, 150 k-points, spin-polarised): 2.1 min (bands at 19 k-points) and 5.2 min (bands at 79 k-points) on 16 vCPUs.", "B3LYP single point with band energies (26 atoms, 16 k-points, bands at 2 k-points, spin-polarised): 4.0 min on 32 vCPUs (AMD EPYC).", "Together these used 300 vCPU-hours."]}}